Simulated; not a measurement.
{"formula": "Fe4Ni5Zn", "space_group": "Pmmm", "property": "orbital make-up of the electronic states", "method": {"name": "r²SCAN, with Löwdin's projections of the states", "program": "our DFT code", "known_error": "In our tests on 61 crystals, our DFT code and VASP agreed within 0.05 eV on a centre and 1 point on a share nine times in ten, but another choice of orbitals often changes a share by 10 to 60% of itself, and typically moves a centre by 0.1 eV, or by 0.3 for an early metal's d and 0.7 for a metal's p."}, "notes": ["Our DFT code projects the states on free atoms' orbitals, made orthogonal by Löwdin's method, and our own script averages over energy, so counts and shares are approximate.", "A shell's centre is the mean energy of the middle 80% of its filled states, over all its element's atoms, and its marks are the means around their 10% and 90% points. Its count includes its share of the bonds, so a formally empty shell has one too.", "In our tests against measurement (in arXiv:1505.05245 and arXiv:2007.11150), r²SCAN put the d states of Zn and Cd 1.6 to 3.2 eV too high.", "Energies are from the Fermi level, and states are counted down to −12 eV, or −17 for Zn 3d. A shell may have gaps between its marks, so its centre is a mean and needn't be a level. Weight in a distant band can pull a mark far out, and the centre too.", "Densities of states are of both spins, and are converged to about 5%, except beside narrow peaks and in dips. Those at the Fermi level are averaged over about 0.1 eV, so beside a steep edge they take in its tail.", "The rest of the states lies in shells that aren't named, such as most elements' outer s, or in no orbital, as between the atoms. Most metals' empty p shells aren't projected on, so their neighbours' counts and shares take in part of that weight.", "The remaining notes are on the crystal's structure and ground state.", "r²SCAN puts the magnetic metals Cr, Fe and Co too low in energy beside many of their compounds, so one that has been made can seem unstable, most of all where that element is among its competing phases.", "r²SCAN can give a metal moments that are too large, or that the real one lacks, and can choose the wrong order."], "caution": "The crystal's structure or ground state is in some doubt; see the notes after the results.", "values": {"filled_shells": {"Fe 3d": {"electrons_per_atom": 6.7, "centre_eV": -3.08, "lower_mark_eV": -5.0, "upper_mark_eV": -0.9}, "Ni 3d": {"electrons_per_atom": 8.9, "centre_eV": -2.27, "lower_mark_eV": -4.1, "upper_mark_eV": -1.0}, "Zn 3d": {"electrons_per_atom": 10.0, "centre_eV": -7.57, "lower_mark_eV": -8.0, "upper_mark_eV": -6.8}}, "states_at_the_fermi_level_per_eV_per_atom": 0.51, "mean_states_per_eV_per_atom_in_ranges_from_the_fermi_level": {"−1.5 to 0 eV": 1.26, "−0.3 to 0 eV": 0.66, "0 to 0.3 eV": 0.49, "0 to 1.5 eV": 0.71}, "shares_at_the_fermi_level_percent": {"Fe 3d": 41, "Ni 3d": 37, "the rest": 22}, "states_at_the_fermi_level_per_eV_per_atom_of_its_element": {"Fe 3d": 0.53, "Ni 3d": 0.38, "Zn 3d": 0.015}}, "structure": {"cell": {"a": 2.535, "b": 3.495, "c": 12.736}, "sites": [["Fe", "2q", 0, 0, 0.0967], ["Fe", "2q", 0, 0, 0.2957], ["Ni", "1f", 0.5, 0.5, 0], ["Ni", "2t", 0.5, 0.5, 0.1976], ["Ni", "2t", 0.5, 0.5, 0.3973], ["Zn", "1c", 0, 0, 0.5]], "relaxed_in": "r²SCAN", "starting_structure": "a calculated one from the Alexandria database"}, "ground_state": {"method": "r²SCAN", "program": "our DFT code", "energy_above_hull_meV_per_atom": 20, "magnetic_order": "ferromagnetic", "kind_of_order_is_decided_in_this_method": false}, "notes_on_the_results": {"notes": ["Within 1.5 eV of the Fermi level the density of states, per eV and atom and averaged over about 0.1 eV, is highest (2.97) at −1.45 eV. Within 1.5 eV of the Fermi level it is lowest (0.48) at +0.25 eV.", "The remaining notes are on the crystal's structure and ground state.", "The magnetic order is undecided, since the lowest states are too close to rank with confidence."]}, "run_times": {"this_property": ["Our DFT code, r²SCAN single point with density of states (10 atoms, 420 k-points, 2,964-point k-mesh for the density of states, spin-polarised): 84 s on 16 vCPUs (AMD EPYC)."]}}